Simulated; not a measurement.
{"formula": "Li3(N2H4)(BH4)3", "space_group": "P2_1", "property": "dielectric response", "method": {"name": "r²SCAN perturbation theory, at 0 K", "program": "dft", "known_error": "In our tests against measurements, in r²SCAN, electronic permittivities of main-group and closed-shell compounds were typically 4% too high (65 crystals), but no tested crystal was molecular or hydrogen-bonded."}, "notes": ["Harmonic stretches of bonds to H lie several per cent above the real ones.", "The indices and the reflectance, at normal incidence, hold well below the gap and above the vibrations, and the polarisability is by Clausius and Mossotti's relation. A single permittivity is a mean over directions, and the single index and the reflectance follow from the mean electronic permittivity. The principal indices are listed lowest first, and the birefringence is their spread.", "Tensors have x along a and y in the plane of a and b, and a Born tensor is that of the atom at its site's listed position, with a row for each direction of the field. An element's sites are numbered in the structure's order.", "The listed frequencies are harmonic, at Γ and transverse, with each degenerate set given once, and a negative one is imaginary. Stability away from Γ wasn't calculated.", "The remaining notes are on the crystal's structure and ground state.", "The gap in r²SCAN is typically 20 to 30% too narrow, by our tests."], "caution": "The crystal's structure or ground state is in some doubt; see the notes after the results.", "structure": {"cell": {"a": 7.466, "b": 6.889, "c": 7.644, "beta": 92.42}, "sites": [["Li", "2a", 0.0859, 0, 0.3126], ["Li", "2a", 0.2965, 0.4988, 0.2072], ["Li", "2a", 0.3015, 0.2614, 0.7359], ["B", "2a", 0.1191, 0.3188, 0.4322], ["B", "2a", 0.1425, 0.471, 0.9206], ["B", "2a", 0.3855, 0.8592, 0.2595], ["N", "2a", 0.3001, 0.9724, 0.8049], ["N", "2a", 0.4538, 0.8698, 0.7402], ["H", "2a", 0.0085, 0.9045, 0.0859], ["H", "2a", 0.0299, 0.829, 0.5098], ["H", "2a", 0.1004, 0.2897, 0.2745], ["H", "2a", 0.148, 0.6114, 0.0161], ["H", "2a", 0.1881, 0.5246, 0.7761], ["H", "2a", 0.1863, 0.8953, 0.7751], ["H", "2a", 0.2044, 0.4662, 0.4595], ["H", "2a", 0.1994, 0.1799, 0.4984], ["H", "2a", 0.2434, 0.343, 0.9755], ["H", "2a", 0.2704, 0.7711, 0.3363], ["H", "2a", 0.3241, 1.0073, 0.1942], ["H", "2a", 0.3149, 0.9682, 0.9379], ["H", "2a", 0.4424, 0.7576, 0.1434], ["H", "2a", 0.4392, 0.8718, 0.6072], ["H", "2a", 0.4469, 0.7268, 0.7739], ["H", "2a", 0.5052, 0.9047, 0.365]], "relaxed_in": "r²SCAN", "starting_structure": "a measured one from the Crystallography Open Database"}, "values": {"static_permittivity": null, "electronic_permittivity": 2.42, "ionic_permittivity": null, "refractive_index": 1.56, "principal_refractive_indices": [1.546, 1.559, 1.565], "birefringence": 0.02, "reflectance_below_the_gap": 0.047, "electronic_polarisability_Å3_per_formula_unit": 15.1, "static_permittivity_tensor": null, "electronic_permittivity_tensor": [[2.44, 0, -0.01], [0, 2.39, 0], [-0.01, 0, 2.44]], "born_charges_e": [{"site": "Li1", "mean": 1.01, "tensor": [[1.07, 0.04, 0], [0, 1.0, 0.07], [0.02, 0.09, 0.97]]}, {"site": "Li2", "mean": 1.01, "tensor": [[0.93, 0.08, 0.03], [0.14, 1.03, -0.05], [0.03, -0.05, 1.06]]}, {"site": "Li3", "mean": 0.98, "tensor": [[1.07, -0.02, 0.04], [-0.04, 0.9, 0.06], [0.03, 0.1, 0.98]]}, {"site": "B1", "mean": 0.15, "tensor": [[0.23, -0.05, 0], [-0.1, 0.14, 0], [-0.06, -0.03, 0.09]]}, {"site": "B2", "mean": 0.14, "tensor": [[0.17, 0, -0.01], [-0.01, 0.12, -0.05], [-0.01, -0.04, 0.14]]}, {"site": "B3", "mean": 0.17, "tensor": [[0.2, 0.03, 0.04], [0, 0.17, 0], [0.07, -0.01, 0.14]]}, {"site": "N1", "mean": -0.48, "tensor": [[-0.35, -0.13, -0.14], [0.1, -0.54, 0.14], [-0.01, 0.16, -0.54]]}, {"site": "N2", "mean": -0.44, "tensor": [[-0.47, 0, -0.12], [-0.21, -0.39, 0], [-0.1, -0.06, -0.47]]}, {"site": "H1", "mean": -0.28, "tensor": [[-0.48, 0.1, -0.06], [0.12, -0.16, 0.01], [-0.07, 0.02, -0.2]]}, {"site": "H2", "mean": -0.33, "tensor": [[-0.52, -0.07, 0.17], [-0.1, -0.19, 0.06], [0.19, 0.05, -0.27]]}, {"site": "H3", "mean": -0.3, "tensor": [[-0.17, 0, -0.02], [0.01, -0.21, -0.09], [-0.01, -0.09, -0.52]]}, {"site": "H4", "mean": -0.26, "tensor": [[-0.12, -0.01, -0.05], [-0.02, -0.3, -0.17], [-0.04, -0.17, -0.35]]}, {"site": "H5", "mean": -0.31, "tensor": [[-0.24, -0.01, 0.08], [-0.01, -0.17, 0.09], [0.1, 0.12, -0.51]]}, {"site": "H6", "mean": 0.23, "tensor": [[0.2, -0.03, 0.15], [0.04, 0.22, -0.07], [0.13, -0.09, 0.29]]}, {"site": "H7", "mean": -0.27, "tensor": [[-0.26, -0.18, -0.01], [-0.16, -0.36, -0.02], [-0.02, -0.04, -0.19]]}, {"site": "H8", "mean": -0.33, "tensor": [[-0.28, 0.14, -0.11], [0.16, -0.44, 0.09], [-0.1, 0.09, -0.27]]}, {"site": "H9", "mean": -0.3, "tensor": [[-0.3, 0.2, -0.08], [0.18, -0.33, 0.07], [-0.08, 0.08, -0.27]]}, {"site": "H10", "mean": -0.31, "tensor": [[-0.42, -0.14, 0.13], [-0.12, -0.3, 0.07], [0.11, 0.07, -0.21]]}, {"site": "H11", "mean": -0.31, "tensor": [[-0.28, 0.14, -0.06], [0.12, -0.42, 0.15], [-0.06, 0.14, -0.25]]}, {"site": "H12", "mean": 0.31, "tensor": [[0.17, 0.04, 0.01], [0.04, 0.32, -0.05], [0.02, 0.04, 0.44]]}, {"site": "H13", "mean": -0.3, "tensor": [[-0.27, 0.08, 0.12], [0.07, -0.3, -0.19], [0.08, -0.17, -0.34]]}, {"site": "H14", "mean": 0.3, "tensor": [[0.26, 0.07, 0], [0.04, 0.2, -0.01], [-0.1, -0.06, 0.43]]}, {"site": "H15", "mean": 0.23, "tensor": [[0.28, 0.03, 0.06], [-0.04, 0.18, -0.02], [0.07, 0, 0.22]]}, {"site": "H16", "mean": -0.32, "tensor": [[-0.43, -0.05, -0.18], [-0.04, -0.18, -0.07], [-0.17, -0.07, -0.37]]}], "infrared_active_frequencies_cm-1": [-66, 64, 74, 81, 89, 90, 102, 115, 128, 144, 147, 152, 156, 157, 171, 179, 181, 184, 187, 189, 203, 206, 214, 214, 222, 225, 234, 241, 249, 250, 260, 277, 281, 287, 292, 306, 308, 313, 314, 324, 325, 336, 341, 365, 368, 385, 387, 409, 412, 420, 421, 428, 436, 437, 440, 454, 454, 458, 477, 490, 494, 523, 526, 563, 582, 959, 959, 1080, 1086, 1090, 1093, 1105, 1106, 1107, 1107, 1122, 1123, 1128, 1129, 1150, 1152, 1159, 1161, 1198, 1198, 1214, 1217, 1223, 1228, 1259, 1260, 1270, 1273, 1290, 1291, 1313, 1313, 1329, 1331, 1339, 1339, 1358, 1361, 1413, 1416, 1666, 1666, 1671, 1675, 2352, 2352, 2355, 2356, 2367, 2368, 2379, 2382, 2394, 2400, 2406, 2407, 2423, 2424, 2426, 2428, 2443, 2443, 2449, 2450, 2477, 2478, 2483, 2492, 3412, 3412, 3417, 3418, 3480, 3483, 3490, 3490], "permittivity_that_each_adds": null, "other_optical_frequencies_cm-1": [], "highest_polar_longitudinal_frequency_cm-1": 3495}, "ground_state": {"method": "r²SCAN", "program": "dft", "energy_above_hull_meV_per_atom": 94, "magnetic_order": "none"}, "notes_on_the_results": {"notes": ["The static permittivity is too unsure to count as a result. A vibration at Γ is imaginary, at 66i cm⁻¹, so in r²SCAN the crystal would distort, unless zero-point motion or heat holds it. The ions' response holds only at a minimum. Moving the atoms along the vibration at 66i cm⁻¹ would lower the space group to P1. From the electrons and the real vibrations alone, the static permittivity would be 5.52 along b, and from 4.76 to 5.67 in the plane of a and c, with a mean of 5.32.", "The lowest optical vibration's kinetic energy is 81% H, and the highest one's 92% H.", "By site, the lowest vibration's kinetic energy is 31% H1 and 29% H4.", "The remaining notes are on the crystal's structure and ground state.", "Its volume ends 6% smaller than in the measured structure from which it began, which is beyond the usual error."]}, "run_times": {"this_property": ["r²SCAN DFPT Γ-point phonons, permittivity and Born charges with their ground state (48 atoms, 24 k-points, further k-points of its own for the field's response): 4.2 min on 16 vCPUs (Intel Xeon)."]}}